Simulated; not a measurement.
{"formula": "Hf3SiO8", "space_group": "I-42m", "property": "point defect", "of": {"defect": "interstitial Hf"}, "method": {"name": "HSE06 supercell at one k-point, with the atoms held where r²SCAN left them after a search in PBEsol, and corrected for its size", "program": "VASP 6.6.1, with our DFT code for the band gap and the permittivities, and pydefect 0.10.1 for the correction", "known_error": "This sort of defect wasn't checked systematically, but donors' levels deeper than 0.1 eV were 0.3 eV from measured ones on average, and anion vacancies' 0.5 eV."}, "notes": ["Charges from +4 to 0 were calculated, in a supercell of 96 atoms whose images lie 9.9 Å apart. There, at one mean-value k-point, away from Γ, VASP relaxed twelve defect structures with PBEsol, and then, with r²SCAN, the best at each charge that the defect held. A relaxation stops, often at its first step in the second functional, once it is predicted to gain under 4 meV more in the first or 8 meV in the second, and that gain is counted. One that runs out of steps may have up to 50 meV left. The size correction (after Kumagai and Oba) uses a static permittivity of 15 to 22 by axis.", "Each charge's spin was chosen in PBEsol, at a k-point that splits degenerate levels, so a higher one may be the true one. Only its likeliest places were calculated, so a lower one may have been missed. Only the nearest neighbours are listed, so longer bonds may be left out.", "The remaining notes are on the crystal's structure and ground state.", "The gap in r²SCAN is typically 20 to 30% too narrow, by our tests."], "caution": "Some of these results are doubtful; see the notes after them.", "structure": {"cell": {"a": 4.934, "c": 10.405}, "sites": [["Hf", "2a", 0, 0, 0], ["Hf", "4d", 0, 0.5, 0.25], ["Si", "2b", 0, 0, 0.5], ["O", "8i", 0.19, 0.19, 0.1614], ["O", "8i", 0.2026, 0.2026, 0.4162]], "relaxed_in": "r²SCAN", "starting_structure": "an ordered model of a disordered alloy, made by putting other elements into a structure from the Materials Project or the Crystallography Open Database and relaxing it with the learned potential PET-OMat"}, "values": {"host_band_gap_eV": 6.32, "stable_charges": [4, 2, 1, 0], "further_charges_may_be_stable": true, "transition_levels": [{"charges": "+4/+2", "above_valence_band_eV": 4.02, "below_conduction_band_eV": 2.3}, {"charges": "+2/+1", "above_valence_band_eV": 5.21, "below_conduction_band_eV": 1.11}, {"charges": "+1/0", "above_valence_band_eV": 5.29, "below_conduction_band_eV": 1.03}]}, "ground_state": {"method": "r²SCAN", "program": "our DFT code", "energy_above_hull_meV_per_atom": 58, "magnetic_order": "none"}, "notes_on_the_results": {"notes": ["VASP then ran HSE06 on five of the defect's structures and on the perfect cell, with the atoms held. Those are the states that were stable in r²SCAN or might become so, and the hybrid hasn't tested any other charge. The valence-band top is the perfect cell's highest level, moved by r²SCAN's step from its k-point to the true top, and the gap of 6.3 eV is HSE06's by our DFT code. These values leave out spin–orbit coupling, which hardly changes the ground state's gap.", "As the Fermi level rises through the gap, the defect's charge goes from +4 to +2, then +1, then 0. (+4/+2) lies 4.02 eV above the valence-band top and 2.30 eV below the conduction-band bottom. It takes more than one electron at once (negative U), and there the charge +3 lies 0.57 eV higher. (+2/+1) lies 5.21 eV above the valence-band top and 1.11 eV below the conduction-band bottom. (+1/0) lies 5.29 eV above the valence-band top and 1.03 eV below the conduction-band bottom. No negative state was found to be stable in the gap.", "Counting from the valence-band top, the study from r²SCAN's energies, in the same gap, has (+4/+2) at 3.88 eV; (+2/+1) at 5.05 eV; (+1/0) at 5.17 eV.", "At a charge of +4, it has 6 O at 1.93 to 2.28 Å, and one Si atom has moved 1.8 Å away from it. At a charge of +2, it has 8 O at 2.13 to 2.30 Å. At a charge of +1, with one unpaired electron and 68% of the atoms' spin on three Hf, it has 8 O at 2.14 to 2.38 Å. At a charge of 0, it has 8 O at 2.16 to 2.45 Å.", "Where Hf has a partly filled d or f shell, its levels are less sure, since its structures and spins are r²SCAN's, and a hybrid too can misplace such a shell. No run was made at a negative charge, since the search stops where PBEsol shows no level of the defect's own for more electrons, so such a state isn't ruled out.", "The charge +1 is stable by only 0.04 eV, which is within this method's error, so it may not be stable at all. HSE06 often makes so wide a gap too narrow, by a few tenths of an eV or, in the widest, by over 2 eV, so levels may lie further from one edge or both than is given, and one just inside the true gap may be missed."]}, "run_times": {"this_property": ["Our DFT code, HSE06 single point with band energies (12 atoms, 75 k-points, bands at 5 k-points): 48 s on 16 vCPUs (AMD EPYC).", "Our DFT code, r²SCAN single point with band energies (12 atoms, 147 k-points, bands at 4 k-points): 10 s on 4 vCPUs (AMD EPYC).", "Our DFT code, r²SCAN DFPT Γ-point phonons, permittivity and Born charges with their ground state (12 atoms, 75 k-points, further k-points of its own for the field's response): 17 s on 16 vCPUs (AMD EPYC).", "pydefect, finite-size charge corrections, 18 runs: 2 to 3 s each on 4 vCPUs, summing to 43 s.", "Its runs, timed or not, include those on the perfect crystal, and the semilocal search for the defect's structures."]}}